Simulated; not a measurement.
{"material": "amorphous Ta₇₇La₁₂Al₁₁ oxide", "nominal_atomic_percent": {"Al": 3.36, "La": 3.67, "O": 69.42, "Ta": 23.55}, "how_its_cells_were_made": "The learned potential PET-MAD-S 1.6 cooled 6 melts of about 99 atoms (starting temperature 3900 to 4500 K) at 85 to 98 K/ps, with its pressure corrected to DFT's, to 45% of their starting temperature, and then to 300 K in a few ps. VASP, in r²SCAN+rVV10 without spin, then relaxed each glass's atoms and volume at 0 K. Springs kept the hot anions from pairing. So fast a quench leaves more disorder than a real glass has, and the composition may really crystallise or unmix.", "cell": "Number 5 of 6. One cell's values scatter about the glass's.", "atoms_in_the_cell": {"Al": 3, "La": 3, "O": 69, "Ta": 24}, "structure": {"method": "A learned potential's quench, last relaxed in r²SCAN+rVV10 by our DFT code.", "cubic_cell_side_angstrom": 10.775, "positions_angstrom": {"Al": [[9.82, 0.53, 8.67], [4.32, 4.77, 3.86], [9.39, 0.75, 3.31]], "La": [[2.04, 3.6, 2.08], [7.87, 4.95, 9.01], [5.8, 1.08, 3.3]], "O": [[7.28, 7.47, 4.59], [6.78, 9.04, 6.77], [2.38, 4.39, 10.2], [10.76, 7.88, 7.45], [2.09, 1.98, 0.22], [3.91, 10.19, 6.66], [10.76, 3.55, 0.72], [7.06, 2.89, 7.52], [0.59, 10.53, 8.04], [8.27, 2.94, 10.07], [5.0, 8.82, 8.95], [9.83, 2.02, 7.61], [4.0, 6.62, 0.41], [3.24, 4.77, 6.8], [4.6, 2.77, 9.94], [9.14, 6.04, 6.0], [1.96, 0.17, 2.12], [7.07, 0.64, 5.61], [10.76, 4.57, 9.13], [9.3, 9.13, 5.5], [9.68, 0.56, 1.44], [8.49, 3.64, 5.43], [6.62, 8.07, 1.24], [3.85, 8.23, 3.25], [1.93, 1.15, 5.96], [1.25, 9.84, 10.76], [4.08, 2.15, 6.97], [3.64, 0.27, 4.06], [5.29, 5.99, 2.7], [3.21, 3.39, 4.49], [5.44, 3.41, 3.33], [4.34, 4.11, 1.29], [10.77, 10.37, 3.5], [3.31, 0.42, 9.33], [7.27, 2.66, 1.56], [0.65, 3.64, 5.95], [5.34, 4.46, 8.43], [1.96, 9.42, 5.02], [7.91, 10.55, 3.41], [1.86, 2.27, 8.14], [9.66, 9.74, 9.66], [7.58, 5.03, 3.27], [2.8, 5.6, 3.36], [4.23, 7.51, 6.12], [4.53, 0.84, 1.35], [9.95, 7.42, 10.0], [1.58, 7.24, 9.9], [6.73, 6.03, 6.99], [4.04, 6.38, 8.81], [9.01, 5.5, 0.35], [7.32, 10.13, 10.43], [5.81, 0.59, 8.58], [3.79, 9.08, 0.54], [7.5, 7.87, 9.2], [1.3, 8.26, 2.34], [8.24, 0.18, 7.87], [10.09, 7.21, 3.71], [10.44, 1.58, 10.01], [0.98, 2.13, 3.74], [9.35, 2.56, 2.85], [0.16, 4.75, 3.54], [5.41, 5.17, 5.22], [2.38, 8.99, 8.38], [6.25, 5.05, 0.07], [1.27, 6.86, 5.22], [5.65, 9.57, 4.35], [9.59, 1.39, 5.02], [1.01, 5.82, 1.44], [9.51, 8.64, 1.46]], "Ta": [[6.69, 9.66, 8.54], [1.76, 0.38, 4.13], [2.48, 0.17, 7.66], [4.3, 4.7, 10.22], [10.19, 3.33, 4.48], [2.46, 3.16, 6.16], [5.37, 2.35, 8.28], [10.76, 5.78, 10.64], [1.1, 6.58, 3.29], [7.42, 5.71, 5.07], [1.01, 2.94, 9.65], [3.46, 8.0, 9.7], [0.28, 9.68, 1.64], [10.27, 7.47, 5.61], [7.47, 9.48, 5.04], [8.34, 1.78, 6.53], [4.88, 7.59, 1.82], [4.8, 5.92, 7.0], [8.18, 8.56, 0.06], [0.44, 8.69, 9.06], [3.89, 9.11, 5.05], [6.39, 4.28, 1.9], [3.06, 0.28, 0.48], [9.23, 2.37, 0.77]]}}, "density": {"method": "The volume that VASP's r²SCAN+rVV10 gave after the learned potential's quench.", "known_error": "It was 4% from the measured density (root mean square) in 45 oxide glasses and dense films.", "g_per_cm3": 7.89}, "thermal_conductivity": {"method": "Calculated by the harmonic theory of Allen and Feldman, in r²SCAN+rVV10 without spin, by our plane-wave PAW DFT code. That relaxed the cell's atoms again at its volume, to 0.003 eV/Å, and found its force constants by perturbation theory, at 500 eV and Γ. They were interpolated to 4×4×4 wavevectors, with the long-ranged forces of the Born charges. A mode's diffusivity sums its couplings to the others by the heat flux, and we gave that sum's delta function a Gaussian's standard deviation of 1.2 meV, which is four spacings of the lower half of the modes. The modes have Bose–Einstein statistics, and the structure is frozen at every temperature. Anharmonicity, the long free paths of sound waves, any electrons' heat and a film's interfaces are left out.", "known_error": "It usually reads low, and it failed its check on films. For about 55 bulk oxide glasses at room temperature, it gave a median 0.8 of the measured value, and 0.65 to 1.1 for eight in ten. About a quarter of those were measured as diffusivities, which we multiplied by our own heat capacities. For 19 oxide and nitride films the median was 0.8 too, but that range was 0.5 to 1.6, and it predicted the changes between one laboratory's films no better than assuming none. In–Zn and In–Ga–Zn oxides read 0.45 to 0.75, and no oxide of Hf or Zr could be checked. Other temperatures are nearly unchecked, and the cold values can be much lower still, as Si₃N₄'s was at 100 K.", "at_300_k_w_per_m_k": 0.726, "along_x_y_and_z_at_300_k_w_per_m_k": [0.719, 0.71, 0.748], "by_temperature_w_per_m_k": {"100 K": 0.358, "150 K": 0.494, "200 K": 0.595, "250 K": 0.67, "300 K": 0.726, "400 K": 0.797, "500 K": 0.839, "600 K": 0.864}}, "dielectric_response": {"method": "Perturbation theory in r²SCAN+rVV10 by our DFT code, on a shifted 2×2×2 mesh, with the ions' part from the harmonic modes at Γ. One soft mode can dominate that part in a cell.", "known_error": "These weren't themselves checked against measurements. In 356 oxide cells both constants were a median 2% above those of a method in VASP, whose static constant erred by about 25% against measured oxides. That one was 1.6 to 1.8 times too high for five of nine films with much La or Zr, and only 0.4 to 0.6 of the four highest measured constants, those of Nb₂O₅, SrTa₂O₆, LaLuO₃ and a bismuth borate.", "electronic_dielectric_constant": 4.56, "static_dielectric_constant": 23.6, "mean_born_charges_e": {"Al": 3.2, "La": 4.48, "O": -2.52, "Ta": 6.28}}, "run_times": ["r²SCAN+rVV10 relaxation, perturbation theory with a field and Allen–Feldman sums in our DFT code (99 atoms): 507 s on 16 vCPUs (AMD EPYC)."]}